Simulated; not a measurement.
{"formula": "C7H8N2OS", "space_group": "P2_1/c", "property": "electric field gradients and quadrupole couplings", "method": {"name": "r²SCAN+rVV10", "program": "dft", "known_error": "In our tests on 74 crystals, 83 quadrupole couplings of various elements lay typically 10% from the measured ones, and within 25% four times in five, though small ones can be far off."}, "notes": ["The gradients are for atoms at rest. Vzz is the tensor's principal value of largest size. A coupling is the size of eQVzz/h, for the isotope's tabulated quadrupole moment Q (Stone, IAEA, INDC(NDS)-0833, 2021). A site's number counts its element's sites in the structure's order.", "Our tests had no ²H, and no ¹⁴N in a molecule. Where water or a CH₃, NH₃ or NH₄ group turns, a measured coupling is an average, and can be far smaller.", "The remaining notes are on the crystal's structure and ground state.", "In a crystal of molecules, the gap in r²SCAN+rVV10 was typically 35 to 45% narrower than by G₀W₀ in our tests."], "values": {"sites": {"C1": {"Vzz_1e21_V_per_m2": 2.0, "asymmetry": 0.19}, "C2": {"Vzz_1e21_V_per_m2": 1.92, "asymmetry": 0.47}, "C3": {"Vzz_1e21_V_per_m2": 3.41, "asymmetry": 0.76}, "C4": {"Vzz_1e21_V_per_m2": 1.99, "asymmetry": 0.32}, "C5": {"Vzz_1e21_V_per_m2": -1.04, "asymmetry": 0.14}, "C6": {"Vzz_1e21_V_per_m2": -2.29, "asymmetry": 0.5}, "C7": {"Vzz_1e21_V_per_m2": -1.92, "asymmetry": 0.43}, "H1": {"Vzz_1e21_V_per_m2": 2.37, "asymmetry": 0.26, "isotope": "2H", "quadrupole_coupling_size_MHz": 0.164, "highest_NQR_line_MHz": 0.133}, "H2": {"Vzz_1e21_V_per_m2": 2.94, "asymmetry": 0.06, "isotope": "2H", "quadrupole_coupling_size_MHz": 0.203, "highest_NQR_line_MHz": 0.156}, "H3": {"Vzz_1e21_V_per_m2": 2.93, "asymmetry": 0.06, "isotope": "2H", "quadrupole_coupling_size_MHz": 0.202, "highest_NQR_line_MHz": 0.155}, "H4": {"Vzz_1e21_V_per_m2": 2.88, "asymmetry": 0.1, "isotope": "2H", "quadrupole_coupling_size_MHz": 0.199, "highest_NQR_line_MHz": 0.154}, "H5": {"Vzz_1e21_V_per_m2": 2.87, "asymmetry": 0.06, "isotope": "2H", "quadrupole_coupling_size_MHz": 0.198, "highest_NQR_line_MHz": 0.152}, "H6": {"Vzz_1e21_V_per_m2": 2.98, "asymmetry": 0.09, "isotope": "2H", "quadrupole_coupling_size_MHz": 0.206, "highest_NQR_line_MHz": 0.159}, "H7": {"Vzz_1e21_V_per_m2": 2.88, "asymmetry": 0.07, "isotope": "2H", "quadrupole_coupling_size_MHz": 0.199, "highest_NQR_line_MHz": 0.153}, "H8": {"Vzz_1e21_V_per_m2": 2.85, "asymmetry": 0.1, "isotope": "2H", "quadrupole_coupling_size_MHz": 0.197, "highest_NQR_line_MHz": 0.153}, "O": {"Vzz_1e21_V_per_m2": -13.7, "asymmetry": 0.28, "isotope": "17O", "quadrupole_coupling_size_MHz": 8.51, "highest_NQR_line_MHz": 2.52}, "N1": {"Vzz_1e21_V_per_m2": -6.3, "asymmetry": 0.59, "Vzz_axis": "at 89° to the line to its nearest atom, an H", "isotope": "14N", "quadrupole_coupling_size_MHz": 3.11, "highest_NQR_line_MHz": 2.79}, "N2": {"Vzz_1e21_V_per_m2": -6.43, "asymmetry": 0.38, "Vzz_axis": "at 58° to its shortest bond (to C)", "isotope": "14N", "quadrupole_coupling_size_MHz": 3.18, "highest_NQR_line_MHz": 2.68}, "S": {"Vzz_1e21_V_per_m2": 16.7, "asymmetry": 0.54, "isotope": "33S", "quadrupole_coupling_size_MHz": 28.0, "highest_NQR_line_MHz": 14.7}}}, "structure": {"cell": {"a": 5.592, "b": 8.71, "c": 15.332, "beta": 97.2}, "sites": [["C", "4e", 0.0215, 0.0073, 0.3466], ["C", "4e", 0.042, 0.5278, 0.2516], ["C", "4e", 0.1343, 0.1079, 0.2011], ["C", "4e", 0.1648, 0.6214, 0.1867], ["C", "4e", 0.2743, 0.1425, 0.0605], ["C", "4e", 0.4318, 0.1913, 0.9385], ["C", "4e", 0.4115, 0.7259, 0.0051], ["H", "4e", -0.0148, 0.007, 0.0824], ["H", "4e", 0.0373, 0.0991, 0.6265], ["H", "4e", 0.1169, 0.7419, 0.1815], ["H", "4e", 0.1489, 0.0613, 0.7868], ["H", "4e", 0.1963, 0.0507, 0.3742], ["H", "4e", 0.2597, 0.6583, 0.0197], ["H", "4e", 0.3528, 0.5951, 0.1844], ["H", "4e", 0.436, 0.1833, 0.8684], ["O", "4e", 0.2863, 0.1976, 0.2369], ["N", "4e", 0.1202, 0.0781, 0.113], ["N", "4e", 0.2528, 0.1171, 0.9754], ["S", "4e", 0.4865, 0.7395, 0.8998]], "relaxed_in": "r²SCAN+rVV10", "starting_structure": "a measured one from the Crystallography Open Database"}, "ground_state": {"method": "r²SCAN+rVV10", "program": "dft", "energy_above_hull_meV_per_atom": 228, "magnetic_order": "none"}, "notes_on_the_results": {"notes": ["By Löwdin's projections, N1's p orbital along the axis of Vzz holds 1.56 electrons, and the two across it 1.25 each on average; N2's p orbital along the axis of Vzz holds 1.53 electrons, and the two across it 1.20 each on average. These counts move charge from anions to cations, so they compare only between sites with like neighbours, and to about 0.03 electron. In our tests such counts followed large changes of a gradient, but not always those of about 10%.", "The remaining notes are on the crystal's structure and ground state.", "Its volume ends 8% smaller than in the measured structure from which it began. The calculation leaves out thermal and zero-point expansion."]}, "run_times": {"this_property": ["r²SCAN+rVV10 single point with electric field gradients (76 atoms, 60 k-points): 33 s on 16 vCPUs (Intel Xeon).", "r²SCAN+rVV10 single point (76 atoms, 60 k-points): 56 s on 16 vCPUs (Intel Xeon).", "Together these used 24 vCPU-minutes."]}}